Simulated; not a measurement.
{"formula": "Th2RuSe", "space_group": "R-3m", "property": "Bader charges", "method": {"name": "r²SCAN+rVV10, with Bader's analysis of the density", "program": "our DFT code", "known_error": "In our tests on over 100 crystals, our DFT code's and VASP's mean charges of an element differed by 0.01 e in the median, and by about 0.3 e at most, in perchlorates, where our DFT code's match a calculation with all the electrons."}, "notes": ["A Bader charge is not an oxidation state: in a salt it's usually smaller, and in an alloy it also counts how the atoms share the space.", "Our own script averages the atoms' charges, and gives any maximum of the density on a bond between two like atoms of a non-metal or metalloid to those atoms.", "Electrons between the atoms, as in an electride, count as an atom's unless the density has a maximum there.", "The values leave out spin–orbit coupling."], "structure": {"cell": {"a": 4.067, "c": 22.061}, "sites": [["Th", "6c", 0, 0, 0.2624], ["Ru", "3a", 0, 0, 0], ["Se", "3b", 0, 0, 0.5]], "relaxed_in": "r²SCAN+rVV10", "starting_structure": "a calculated one from the Alexandria database"}, "values": {"mean_charges_e": {"Th": 1.66, "Ru": -1.98, "Se": -1.33}, "mean_basin_volumes_Å3": {"Th": 23.7, "Ru": 27.0, "Se": 30.9}}, "ground_state": {"method": "r²SCAN+rVV10", "program": "our DFT code", "energy_above_hull_meV_per_atom": 0, "magnetic_order": "none"}, "run_times": {"this_property": ["Our DFT code, r²SCAN+rVV10 single point with Bader charges (4 atoms, 2,048 k-points): 14 s on 4 vCPUs (AMD EPYC)."]}}